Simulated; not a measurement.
{"formula": "Ta4MoMn", "space_group": "P4/mmm", "property": "orbital make-up of the electronic states", "method": {"name": "r²SCAN, with Löwdin's projections of the states", "program": "our DFT code", "known_error": "In our tests on 61 crystals, our DFT code and VASP agreed within 0.05 eV on a centre and 1 point on a share nine times in ten, but another choice of orbitals often changes a share by 10 to 60% of itself, and typically moves a centre by 0.1 eV, or by 0.3 for an early metal's d and 0.7 for a metal's p."}, "notes": ["Our DFT code projects the states on free atoms' orbitals, made orthogonal by Löwdin's method, and our own script averages over energy, so counts and shares are approximate.", "A shell's centre is the mean energy of the middle 80% of its filled states, over all its element's atoms, and its marks are the means around their 10% and 90% points. Its count includes its share of the bonds, so a formally empty shell has one too.", "Energies are from the Fermi level, and states are counted down to −12 eV, or −17 for Ta 5d and Mo 4d. A shell may have gaps between its marks, so its centre is a mean and needn't be a level. Weight in a distant band can pull a mark far out, and the centre too.", "Densities of states are of both spins, and are converged to about 5%, except beside narrow peaks and in dips. Those at the Fermi level are averaged over about 0.1 eV, so beside a steep edge they take in its tail.", "The rest of the states lies in shells that aren't named, such as most elements' outer s, or in no orbital, as between the atoms. Most metals' empty p shells aren't projected on, so their neighbours' counts and shares take in part of that weight.", "These states are calculated without spin–orbit coupling, which would split Ta 5d."], "structure": {"cell": {"a": 3.162, "c": 9.78}, "sites": [["Ta", "2g", 0, 0, 0.3483], ["Ta", "2h", 0.5, 0.5, 0.1631], ["Mo", "1a", 0, 0, 0], ["Mn", "1d", 0.5, 0.5, 0.5]], "relaxed_in": "r²SCAN", "starting_structure": "a calculated one from the Alexandria database"}, "values": {"filled_shells": {"Ta 5d": {"electrons_per_atom": 4.0, "centre_eV": -2.13, "lower_mark_eV": -4.1, "upper_mark_eV": -0.5}, "Mo 4d": {"electrons_per_atom": 5.4, "centre_eV": -2.02, "lower_mark_eV": -4.0, "upper_mark_eV": -0.5}, "Mn 3d": {"electrons_per_atom": 5.9, "centre_eV": -1.65, "lower_mark_eV": -3.3, "upper_mark_eV": -0.7}}, "states_at_the_fermi_level_per_eV_per_atom": 0.56, "mean_states_per_eV_per_atom_in_ranges_from_the_fermi_level": {"−1.5 to 0 eV": 1.31, "−0.3 to 0 eV": 0.8, "0 to 0.3 eV": 0.46, "0 to 1.5 eV": 0.6}, "shares_at_the_fermi_level_percent": {"Ta 5d": 51, "Mo 4d": 18, "Mn 3d": 12, "the rest": 19}, "states_at_the_fermi_level_per_eV_per_atom_of_its_element": {"Ta 5d": 0.43, "Mo 4d": 0.6, "Mn 3d": 0.4}}, "ground_state": {"method": "r²SCAN", "program": "our DFT code", "energy_above_hull_meV_per_atom": 23, "magnetic_order": "none"}, "notes_on_the_results": {"notes": ["Within 1.5 eV of the Fermi level the density of states, per eV and atom and averaged over about 0.1 eV, is highest (1.61) at −1.25 eV. It stays above half of that from −2.33 to −0.18 eV, which reaches beyond those 1.5 eV. Within 1.5 eV of the Fermi level it is lowest (0.33) at +0.55 eV."]}, "run_times": {"this_property": ["Our DFT code, r²SCAN single point with density of states (6 atoms, 484 k-points, 3,087-point k-mesh for the density of states): 33 s on 4 vCPUs (AMD EPYC)."]}}